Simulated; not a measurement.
{"formula": "Pr4NS3Cl3", "space_group": "P6_3mc", "property": "orbital make-up of the electronic states", "method": {"name": "r²SCAN, with Löwdin's projections of the states", "program": "our DFT code", "known_error": "In our tests on 61 crystals, our DFT code and VASP agreed within 0.05 eV on a centre and 1 point on a share nine times in ten, but another choice of orbitals often changes a share by 10 to 60% of itself, and typically moves a centre by 0.1 eV, or by 0.3 for an early metal's d and 0.7 for a metal's p."}, "notes": ["Our DFT code projects the states on free atoms' orbitals, made orthogonal by Löwdin's method, and our own script averages over energy, so counts and shares are approximate.", "A shell's centre is the mean energy of the middle 80% of its filled states, over all its element's atoms, and its marks are the means around their 10% and 90% points. Its count includes its share of the bonds, so a formally empty shell has one too.", "What a shell has below the lowest energy that is counted, as in the 2s bands of N, O and F, is left out, so its count can be short.", "Energies are from the valence-band top, and states are counted down to −12 eV. A shell may have gaps between its marks, so its centre is a mean and needn't be a level. Weight in a distant band can pull a mark far out, and the centre too.", "The shares of the highest filled and the lowest empty state are means over any states that are degenerate with them. Those within 0.3 eV can differ, since a flatter band nearby can outweigh that state.", "The rest of the states lies in shells that aren't named, such as most elements' outer s, or in no orbital, as between the atoms. Most metals' empty p shells aren't projected on, so their neighbours' counts and shares take in part of that weight.", "The d shell of Pr is wide enough to take in part of the neighbours' states, so its weight in the filled states can be too high.", "The remaining notes are on the crystal's structure and ground state.", "Pr is calculated as trivalent, with its 4f electrons held in the core, so their moment and levels are left out. Its PAW file is pslibrary's, regenerated with an added f projector that was set by agreement with VASP.", "The gap in r²SCAN is usually too narrow, but the 4f levels that are left out, above all Pr's and Tb's, can really lie inside a wide gap, and make the real one narrower still."], "values": {"filled_shells": {"Pr 5d": {"electrons_per_atom": 1.6, "centre_eV": -2.59, "lower_mark_eV": -8.9, "upper_mark_eV": -0.5}, "N 2p": {"electrons_per_atom": 4.0, "centre_eV": -0.94, "lower_mark_eV": -2.2, "upper_mark_eV": -0.1}, "S 3p": {"electrons_per_atom": 4.8, "centre_eV": -1.36, "lower_mark_eV": -2.8, "upper_mark_eV": -0.3}, "Cl 3p": {"electrons_per_atom": 5.5, "centre_eV": -3.48, "lower_mark_eV": -4.1, "upper_mark_eV": -2.1}}, "shares_within_0.3_eV_of_the_valence_band_top_percent": {"S 3p": 47, "N 2p": 32, "Pr 5d": 14, "Cl 3p": 4, "the rest": 4}, "shares_within_0.3_eV_of_the_conduction_band_bottom_percent": {"Pr 5d": 84, "S 3p": 3, "Cl 3p": 3, "N 2p": 1, "the rest": 9}, "shares_of_the_highest_filled_state_percent": {"S 3p": 78, "N 2p": 9, "Pr 5d": 7, "Cl 3p": 3, "the rest": 4}, "shares_of_the_lowest_empty_state_percent": {"Pr 5d": 84, "Cl 3p": 5, "S 3p": 2, "the rest": 9}}, "structure": {"cell": {"a": 9.407, "c": 6.938}, "sites": [["Pr", "2b", "1/3", "2/3", 0], ["Pr", "6c", 0.2014, 0.7986, 0.4639], ["N", "2b", "1/3", "2/3", 0.3438], ["S", "6c", 0.4682, 0.5318, 0.743], ["Cl", "6c", 0.1312, 0.8688, 0.0729]], "relaxed_in": "r²SCAN", "starting_structure": "a measured one from the Crystallography Open Database"}, "ground_state": {"method": "r²SCAN", "program": "our DFT code", "energy_above_hull_meV_per_atom": 0, "magnetic_order_without_4f_moments": "none"}, "run_times": {"this_property": ["Our DFT code, r²SCAN single point with density of states (22 atoms, 36 k-points, 392-point k-mesh for the density of states): 40 s on 16 vCPUs (AMD EPYC)."]}}